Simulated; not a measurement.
{"formula": "Ni5InAl4", "space_group": "P4/mmm", "property": "plasma frequency and Fermi velocity", "method": {"name": "r²SCAN", "program": "The DFT code and BoltzTraP2 26.3.1", "known_error": "In our tests on 28 metals, its plasma frequencies missed the measured ones by 13% in the median and were mostly too high, most of all in the magnets Fe and FeSn, at 1.7 and 2.6 times the measured."}, "notes": ["BoltzTraP2 interpolated the bands from 2645 irreducible k-points. The sums over the Fermi surface are at 300 K, without spin–orbit coupling. The plasma frequency is Drude's, unscreened. All electrons are taken to have one mean free path λ, which isn't calculated. Correlations that make electrons heavier are left out."], "structure": {"cell": {"a": 2.898, "c": 14.777}, "sites": [["Ni", "1a", 0, 0, 0], ["Ni", "2g", 0, 0, 0.1908], ["Ni", "2g", 0, 0, 0.3781], ["In", "1d", 0.5, 0.5, 0.5], ["Al", "2h", 0.5, 0.5, 0.0954], ["Al", "2h", 0.5, 0.5, 0.2869]], "relaxed_in": "r²SCAN", "starting_structure": "a calculated one from the Alexandria database"}, "values": {"plasma_frequency_eV": 6.51, "rms_fermi_velocity_1e5_m_per_s": 6.88, "resistivity_times_mean_free_path_1e-16_ohm_m2": 8.31, "lowest_plasma_frequency_eV": 5.75, "highest_plasma_frequency_eV": 6.86, "resistivity_times_mean_free_path_along_best_axis_1e-16_ohm_m2": 7.68, "resistivity_times_mean_free_path_along_worst_axis_1e-16_ohm_m2": 9.92}, "ground_state": {"method": "r²SCAN", "program": "dft", "energy_above_hull_meV_per_atom": 28, "magnetic_order": "none"}, "notes_on_the_results": {"notes": ["The plasma frequency is 6.86 eV in the ab plane and 5.75 along c, with a root mean square of 6.51. On their own k-mesh, these sums have 0.42 states per eV and atom at the Fermi level.", "The resistivity times λ is 7.68 × 10⁻¹⁶ Ω m² in the ab plane and 9.92 along c, with a harmonic mean of 8.31."]}, "run_times": {"this_property": ["r²SCAN single point with band energies (10 atoms, 392 k-points, bands at 77 k-points): 14 s on 4 vCPUs (AMD EPYC).", "r²SCAN single point with band energies, 10 runs (10 atoms, 392 k-points): from 11 s (bands at 882 k-points) to 18 s (bands at 881 k-points) on 16 vCPUs (AMD EPYC), summing to 2.3 min.", "BoltzTraP2, band interpolation and Boltzmann transport, 5 runs (10 atoms, 6 bands): from 13 s (77 irreducible k-points) to 78 s (2,645 irreducible k-points) on 4 vCPUs (AMD EPYC), summing to 2.2 min.", "Together these used 46 vCPU-minutes."]}}